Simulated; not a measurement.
{"formula": "MgCdI4", "space_group": "R-3m", "property": "refractive index and optical absorption", "method": {"name": "r²SCAN with spin–orbit coupling, by independent particles, with the shift that would give HSE06's gap without the coupling, and without excitons, local fields or phonons", "program": "dft", "known_error": "In our tests it missed 15 measured gaps of compounds of Tl, Pb or Bi by 0.4 eV on average, mostly too low, and eight refractive indices were 4% too high."}, "notes": ["Each transition is smeared by 0.1 eV, which limits how well an onset is placed.", "Local fields would lower the index and the absorption most for light polarised perpendicular to its layers. In our tests on four layered semiconductors, that index less the one within the layers was 0.2 to 0.6 too high, so a large birefringence may be half the real one, and a small one many times too small or of the wrong sign.", "The onsets share the error of HSE06's gap. In our tests on 31 oxides and halides of Zn, Cd, Ga, In, Ge, Sn or Sb, HSE06's gap was nearly always narrower than the measured one, by 0.55 eV on average.", "The remaining notes are on the crystal's structure and ground state.", "The gap of a halide in r²SCAN+rVV10 is typically 25 to 35% too narrow, by our tests.", "With spin–orbit coupling a gap in r²SCAN+rVV10 is usually too narrow, so it needn't be nearer the real one than the gap without."], "structure": {"cell": {"a": 4.201, "c": 41.365}, "sites": [["Mg", "3a", 0, 0, 0], ["Cd", "3b", 0, 0, 0.5], ["I", "6c", 0, 0, 0.2087], ["I", "6c", 0, 0, 0.3733]], "relaxed_in": "r²SCAN+rVV10", "starting_structure": "a calculated one, made by putting other elements into a structure from the Materials Project or the Crystallography Open Database and relaxing it with the learned potential PET-OMat"}, "values": {"refractive_index_at_long_wavelengths": 2.13, "electronic_permittivity": 4.56, "refractive_index_at_589_nm": 2.22, "refractive_index_at_589_nm_by_polarisation": {"across c": 2.23, "along c": 2.19}, "birefringence_at_long_wavelengths": 0.034, "birefringence_at_589_nm": 0.04, "abbe_number": 19, "onset_of_direct_absorption_at_1_per_μm_eV": 3.86, "onset_above_band_gap_eV": 0.84, "onset_of_direct_absorption_at_10_per_μm_eV": 4.24, "direct_absorption_at_589_nm_per_μm": 0, "efficiency_of_an_ideal_solar_cell_0.5_μm_thick_by_direct_absorption_percent": 0.3}, "ground_state": {"method": "r²SCAN+rVV10", "program": "dft", "energy_above_hull_meV_per_atom": 2, "magnetic_order": "none"}, "notes_on_the_results": {"notes": ["Every transition is moved up by 0.53 eV, which without the coupling would make the least direct gap 3.62 eV, as in HSE06. The coupling narrows r²SCAN's least direct gap by 0.22 eV, to 2.87 eV, which the shift makes 3.40 eV. It narrows r²SCAN's band gap by 0.32 eV, and the same change turns the 3.34 eV in HSE06 into 3.02 eV.", "Direct absorption that is under 1 per μm, but can still matter in a thick piece, begins at the least direct gap of 3.40 eV.", "Some polarisation reaches 1 per μm at 3.80 eV, and at 3.91 eV all of them do, a spread of 0.10 eV. By axis, it is first reached at 3.91 eV across c and 3.80 eV along c.", "Up to 10 eV, the mean ε₂, smoothed by 0.1 eV, has a peak of 8.9 at 6.9 eV.", "Sunlight (AM1.5G) offers 1.8 mA/cm² above the band gap of 3.02 eV, of which a film 500 nm thick on a mirror, with no reflection at its front, absorbs 0.1 by direct transitions. With only the radiative loss of a perfect absorber with that gap, a film's efficiency would be 0.3%. With so indirect a gap a real film also absorbs with a phonon's help, as silicon does, and could be far more efficient.", "Without the coupling, by the same functional and shift, absorption would reach 1 per μm at 4.11 eV, which is 0.77 eV above its band gap of 3.34 eV; the spread between polarisations would be 0.12 eV; the index at 589 nm would be 2.21; the Abbe number would be 19.5; a film's efficiency would be 0.1%."]}, "run_times": {"this_property": ["r²SCAN single point, 2 runs (6 atoms): 5 s (64 k-points) and 6 s (196 k-points) on 4 vCPUs.", "r²SCAN single point with band energies, 5 runs (6 atoms, 64 k-points): from 5 s (bands at 12 k-points) to 7 s (bands at 7 k-points) on 4 vCPUs, summing to 32 s.", "HSE06 single point with band energies (6 atoms, 64 k-points, bands at 3 k-points): 29 s on 16 vCPUs (Intel Xeon).", "r²SCAN+SOC single point with band energies (6 atoms, 64 k-points, with a search for the band edges over many further k-points): 9 s on 16 vCPUs (Intel Xeon).", "r²SCAN+SOC single point with independent-particle optics (6 atoms, 98 k-points, 6,272-point k-mesh for the optics, 172 bands): 6.9 min on 16 vCPUs (Intel Xeon).", "r²SCAN single point with independent-particle optics (6 atoms, 98 k-points, 6,272-point k-mesh for the optics, 86 bands): 68 s on 16 vCPUs (Intel Xeon).", "r²SCAN single point with independent-particle optics (6 atoms, 100 k-points, 86 bands, k·p interpolation between the k-points): 31 s on 4 vCPUs (Intel Xeon).", "Together these used 2.4 vCPU-hours."]}}